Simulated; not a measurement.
{"formula": "Y5Co2O12", "space_group": "P1", "property": "dielectric response", "method": {"name": "r²SCAN+U (U = 2.3 eV on Co) finite displacements for the vibrations and the Born charges, by forces and Berry phases, and HSE06 perturbation theory for the electronic permittivity, at 0 K, in its magnetic order", "program": "dft", "known_error": "In our tests of this method on magnetic insulators in which HSE06 gave a value, most of them with a U, the electronic permittivity was typically 5% from the measured one (12 crystals, whose mean errors reached 10%), and the static one typically 7% (15, many measured at room temperature, whose mean errors reached 21%)."}, "notes": ["Perturbation theory here doesn't take r²SCAN with spin, so the electronic permittivity is HSE06's, on the same structure.", "The indices and the reflectance, at normal incidence, hold well below the gap and above the vibrations, and the polarisability is by Clausius and Mossotti's relation. A single permittivity is a mean over directions, and the single index and the reflectance follow from the mean electronic permittivity. The principal indices are listed lowest first, and the birefringence is their spread.", "Tensors have x along a and y in the plane of a and b, and a Born tensor is that of the atom at its site's listed position, with a row for each direction of the field. An element's sites are numbered in the structure's order.", "The listed frequencies are harmonic, at Γ and transverse, with each degenerate set given once. Stability away from Γ wasn't calculated.", "The static permittivity is for a cell that keeps its shape, so it leaves out any part from a piezoelectric strain.", "The remaining notes are on the crystal's structure and ground state.", "In our tests on oxides, the gap in r²SCAN with a U missed measured ones by 0.5 eV on average, and was about as often too wide as too narrow.", "r²SCAN+U can choose the wrong magnetic order, or give one to a crystal that really has none.", "With a U, an order of the d orbitals can distort a crystal far more than it really does."], "caution": "Some of these results are doubtful; see the notes after them.", "structure": {"cell": {"a": 5.716, "b": 6.695, "c": 7.147, "alpha": 105.46, "beta": 90.1, "gamma": 115.22}, "sites": [["Y", "1a", 0, 0, 0], ["Y", "1a", 0.0016, 0.9947, 0.4781], ["Y", "1a", 0.3071, 0.6119, 0.1426], ["Y", "1a", 0.6125, 0.2241, 0.2872], ["Y", "1a", 0.617, 0.227, 0.809], ["Co", "1a", 0.0725, 0.611, 0.6441], ["Co", "1a", 0.5601, 0.6114, 0.6429], ["O", "1a", 0.2084, 0.9223, 0.7202], ["O", "1a", 0.2103, 0.9157, 0.2185], ["O", "1a", 0.3107, 0.6131, 0.8162], ["O", "1a", 0.3143, 0.6094, 0.4739], ["O", "1a", 0.404, 0.3051, 0.065], ["O", "1a", 0.4091, 0.2916, 0.566], ["O", "1a", 0.7107, 0.918, 0.2212], ["O", "1a", 0.7282, 0.9311, 0.7217], ["O", "1a", 0.8115, 0.6118, 0.8172], ["O", "1a", 0.8155, 0.611, 0.4668], ["O", "1a", 0.8972, 0.3001, 0.5657], ["O", "1a", 0.9067, 0.308, 0.0683]], "relaxed_in": "r²SCAN+U (U = 2.3 eV on Co)", "starting_structure": "a guess, made by putting other elements into another crystal's structure, and relaxing or resizing it with learned potentials"}, "values": {"static_permittivity": 16.0, "electronic_permittivity": 5.44, "ionic_permittivity": 10.6, "refractive_index": 2.33, "principal_refractive_indices": [2.066, 2.318, 2.582], "birefringence": 0.515, "reflectance_below_the_gap": 0.16, "electronic_polarisability_Å3_per_formula_unit": 33.7, "static_permittivity_tensor": [[18.8, -0.2, 0.5], [-0.2, 15.7, 0.9], [0.5, 0.9, 13.5]], "electronic_permittivity_tensor": [[6.66, -0.01, 0.04], [-0.01, 5.27, 0.32], [0.04, 0.32, 4.37]], "born_charges_e": [{"site": "Y1", "mean": 3.68, "tensor": [[3.88, -0.17, -0.22], [-0.2, 3.03, 0.99], [0, 0.2, 4.13]]}, {"site": "Y2", "mean": 4.09, "tensor": [[3.54, -0.02, 0.21], [-0.23, 5.15, -0.78], [-0.12, -0.13, 3.57]]}, {"site": "Y3", "mean": 4.48, "tensor": [[3.64, -0.08, 0.32], [0, 4.83, -0.04], [0.03, 0.07, 4.98]]}, {"site": "Y4", "mean": 3.72, "tensor": [[3.82, 0.17, 0.29], [0.2, 3.04, 0.95], [0.06, 0.27, 4.3]]}, {"site": "Y5", "mean": 4.03, "tensor": [[3.59, 0.03, -0.23], [0.2, 5.11, -0.66], [0.11, -0.2, 3.39]]}, {"site": "Co1", "mean": 4.52, "tensor": [[6.48, 0.07, -0.27], [-0.08, 4.82, 0.86], [0.22, 0.82, 2.27]]}, {"site": "Co2", "mean": 3.35, "tensor": [[5.99, -0.29, 0.96], [-0.09, 2.94, 0.68], [0.14, 0.59, 1.11]]}, {"site": "O1", "mean": -2.3, "tensor": [[-1.69, 0.99, 0.38], [-0.2, -3.72, -0.61], [-0.09, -0.55, -1.51]]}, {"site": "O2", "mean": -2.58, "tensor": [[-2.59, 0.17, 0.02], [0.14, -2.51, -0.24], [0.09, -0.01, -2.63]]}, {"site": "O3", "mean": -2.04, "tensor": [[-3.02, 0.32, -1.19], [0.11, -0.75, 0.54], [-0.4, 0.53, -2.35]]}, {"site": "O4", "mean": -2.14, "tensor": [[-3.61, -0.15, 0.61], [-0.04, -0.78, 0.43], [0.19, 0.42, -2.02]]}, {"site": "O5", "mean": -2.68, "tensor": [[-2.9, 0.35, 0.21], [0.12, -2.52, -0.27], [0.04, 0.07, -2.63]]}, {"site": "O6", "mean": -2.34, "tensor": [[-2.19, 0.21, -0.24], [-0.27, -3.28, -0.33], [-0.1, -0.58, -1.56]]}, {"site": "O7", "mean": -2.69, "tensor": [[-2.88, -0.34, -0.28], [-0.12, -2.51, -0.27], [-0.1, 0, -2.69]]}, {"site": "O8", "mean": -2.34, "tensor": [[-2.19, -0.06, -0.17], [0.34, -3.28, -0.43], [0.08, -0.55, -1.54]]}, {"site": "O9", "mean": -1.96, "tensor": [[-2.85, 0.13, -0.17], [0.01, -1.7, -0.02], [0.01, -0.07, -1.33]]}, {"site": "O10", "mean": -1.9, "tensor": [[-2.73, -0.11, 0.13], [0.03, -1.67, -0.01], [-0.11, -0.07, -1.31]]}, {"site": "O11", "mean": -2.32, "tensor": [[-1.69, -1.05, -0.18], [0.21, -3.66, -0.55], [0, -0.86, -1.6]]}, {"site": "O12", "mean": -2.57, "tensor": [[-2.6, -0.14, -0.17], [-0.14, -2.53, -0.23], [-0.04, 0.04, -2.58]]}], "infrared_active_frequencies_cm-1": [135, 136, 143, 149, 158, 169, 177, 185, 196, 196, 219, 224, 235, 247, 254, 265, 272, 305, 310, 321, 329, 335, 342, 348, 354, 361, 367, 370, 378, 383, 392, 398, 402, 423, 432, 435, 437, 442, 472, 477, 492, 508, 511, 521, 522, 535, 565, 580, 596, 599, 612, 622, 635, 665], "permittivity_that_each_adds": [0.1, 0.15, 0.28, 0.0, 0.1, 0.01, 0.0, 0.51, 0.01, 0.01, 0.71, 0.39, 0.08, 0.02, 0.02, 0.11, 0.88, 0.17, 0.03, 0.15, 0.85, 0.49, 0.31, 0.64, 0.43, 0.46, 0.46, 0.73, 0.04, 0.04, 0.04, 0.08, 0.03, 0.06, 0.02, 0.57, 0.25, 0.39, 0.01, 0.01, 0.22, 0.0, 0.06, 0.02, 0.06, 0.0, 0.04, 0.33, 0.02, 0.01, 0.07, 0.02, 0.08, 0.0], "other_optical_frequencies_cm-1": [], "highest_polar_longitudinal_frequency_cm-1": 721}, "ground_state": {"method": "r²SCAN+U", "program": "dft", "energy_above_hull_meV_per_atom": 22, "magnetic_order": "antiferromagnetic"}, "notes_on_the_results": {"notes": ["Of the 10.6 that the ions add to the mean permittivity, 0.88 comes from the vibration at 272 cm⁻¹ (kinetic energy 84% Y and 15% O) and 0.85 from that at 329 cm⁻¹ (69% O and 23% Co). The lowest vibration that adds 0.1 or more is at 136 cm⁻¹ (65% Y, 20% Co and 15% O), and adds 0.15. The polar vibrations' mean frequency, weighted by what each adds and taken over inverse squares, is 283 cm⁻¹.", "The lowest optical vibration's kinetic energy is 53% Y, 28% Co and 19% O, and the highest one's 99% O.", "Where the gap without exact exchange is narrow or closed, as it is here, HSE06's electronic permittivity can be far off.", "A comparison in PBEsol, with a U of 3.32 eV on Co, on the crystal relaxed again, gave no result. One of its runs stopped before its end. That relaxation, and any run in PBEsol with phonons or Berry phases, count in this record's times, but not in its values.", "The remaining notes are on the crystal's structure and ground state.", "The crystal's structure is within 0.1 Å of space group C2.", "The crystal's relaxation began in space group C2/m with 19 atoms in the primitive cell, and didn't keep that symmetry."]}, "run_times": {"this_property": ["r²SCAN+U finite-difference Γ-point phonons with their ground state (38 atoms, 96 k-points, spin-polarised): 7.0 h on 16 vCPUs (Intel Xeon).", "r²SCAN+U single point with Berry-phase polarisation, 115 runs (38 atoms, 120 k-points, spin-polarised): 1.9 to 10 min each on 16 vCPUs, summing to 6.6 h.", "HSE06 single point (38 atoms, 24 k-points, spin-polarised): 3.4 h on 16 vCPUs (Intel Xeon).", "HSE06 DFPT permittivity and Born charges with their ground state (38 atoms, 24 k-points, further k-points of its own for the field's response, spin-polarised): 36 min on 32 vCPUs (AMD EPYC).", "PBEsol+U single point, 7 runs (38 atoms, spin-polarised): from 33 s (24 k-points) to 1.9 min (96 k-points) on 16 vCPUs (AMD EPYC), summing to 5.9 min.", "PBEsol+U search for the lowest filling of the orbitals (38 atoms, 8 k-points, spin-polarised, light settings): 3.4 min on 16 vCPUs (AMD EPYC).", "PBEsol+U relaxation, 2 runs (38 atoms, spin-polarised): 1.8 min (96 k-points, 2 steps) and 3.1 min (48 k-points, 10 steps) on 16 vCPUs (AMD EPYC).", "PBEsol+U single point with band energies, 3 runs (38 atoms, 96 k-points, spin-polarised): from 94 s (bands at 15 k-points) to 3.8 min (bands at 177 k-points) on 16 vCPUs (AMD EPYC), summing to 7.5 min.", "PBEsol+U DFPT Γ-point phonons, permittivity and Born charges with their ground state, unfinished (38 atoms, 96 k-points, spin-polarised): 3.7 h on 32 vCPUs (AMD EPYC).", "Together these used 418 vCPU-hours."]}}